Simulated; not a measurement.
{"formula": "C16H15NO", "space_group": "P1", "property": "effective masses", "method": {"name": "r²SCAN+rVV10 without spin–orbit coupling or phonons, as the bare bands' conductivity masses, averaged over each edge's carriers at 300 K", "program": "The DFT code and BoltzTraP2 26.3.1"}, "notes": ["A carrier's mass is the harmonic mean over directions.", "The distance to the next band is the least at one k-point, among the states within 0.1 eV of the edge.", "Values are capped at 50 mₑ. A heavier mass is only rough, and the interpolation's noise can make it far too light.", "Coordinates of k are in the reciprocal axes of the conventional cell.", "The remaining notes are on the crystal's structure and ground state.", "In a crystal of molecules, the gap in r²SCAN+rVV10 was typically 35 to 45% narrower than by G₀W₀ in our tests."], "caution": "Some of these results are doubtful; see the notes after them.", "values": {"electron_mass_mₑ": 2.6, "electron_masses_by_direction_mₑ": {"along a": 1.4, "at 7° from b": 3.0, "at 2° from the normal to the ab plane": 16}, "electron_density_of_states_mass_mₑ": 2.9, "effective_density_of_conduction_states_at_300_K_per_cm3": 1.2e+20, "conduction_bottom_at": "zone-boundary point k = (0, 0, 0.5)", "distance_to_the_next_conduction_band_eV": 0.04, "hole_mass_mₑ": 4.0, "hole_masses_by_direction_mₑ": {"along a": 1.4, "at 8° from b": "over 50", "normal to the ab plane": "over 50"}, "hole_density_of_states_mass_mₑ": 6.2, "effective_density_of_valence_states_at_300_K_per_cm3": 3.9e+20, "valence_top_at": "zone-boundary point k = (0.5, 0, −0.5)", "distance_to_the_next_valence_band_eV": 0.05}, "structure": {"cell": {"a": 4.391, "b": 11.469, "c": 12.099, "alpha": 100.86, "beta": 94.56, "gamma": 97.52}, "sites": [["C", "1a", 0, 0, 0], ["C", "1a", 0.0132, 0.3144, 0.9514], ["C", "1a", 0.0258, 0.4962, 0.8786], ["C", "1a", 0.0645, 0.8063, 0.0394], ["C", "1a", 0.1829, 0.2675, 0.8659], ["C", "1a", 0.1942, 0.4491, 0.7925], ["C", "1a", 0.2223, 0.0548, 0.0893], ["C", "1a", 0.2725, 0.3344, 0.7862], ["C", "1a", 0.2887, 0.8607, 0.1288], ["C", "1a", 0.3067, 0.485, 0.4018], ["C", "1a", 0.3252, 0.3629, 0.3791], ["C", "1a", 0.3668, 0.9847, 0.1533], ["C", "1a", 0.3632, 0.9443, 0.7392], ["C", "1a", 0.3739, 0.8763, 0.62], ["C", "1a", 0.4302, 0.7474, 0.6182], ["C", "1a", 0.4595, 0.7433, 0.4153], ["C", "1a", 0.488, 0.5602, 0.4943], ["C", "1a", 0.5229, 0.3155, 0.4482], ["C", "1a", 0.5958, 0.9359, 0.5517], ["C", "1a", 0.6345, 0.8681, 0.4465], ["C", "1a", 0.6851, 0.5129, 0.5646], ["C", "1a", 0.7004, 0.3908, 0.5411], ["C", "1a", 0.699, 0.4199, 0.1431], ["C", "1a", 0.7608, 0.0509, 0.5875], ["C", "1a", 0.7513, 0.4864, 0.0478], ["C", "1a", 0.8332, 0.9153, 0.3767], ["C", "1a", 0.8883, 0.6178, 0.0932], ["C", "1a", 0.9204, 0.8759, 0.9746], ["C", "1a", 0.9335, 0.4288, 0.9581], ["C", "1a", 0.9601, 0.098, 0.5177], ["C", "1a", 0.9412, 0.6201, 0.892], ["C", "1a", 0.9944, 0.031, 0.4123], ["H", "1a", 0.0907, 0.1872, 0.5458], ["H", "1a", 0.0888, 0.6749, 0.847], ["H", "1a", 0.1511, 0.0671, 0.3582], ["H", "1a", 0.1492, 0.5222, 0.3491], ["H", "1a", 0.143, 0.8665, 0.5732], ["H", "1a", 0.182, 0.3046, 0.3075], ["H", "1a", 0.2502, 0.1794, 0.8632], ["H", "1a", 0.2038, 0.8936, 0.7834], ["H", "1a", 0.2695, 0.5031, 0.7323], ["H", "1a", 0.2847, 0.1517, 0.1089], ["H", "1a", 0.2184, 0.7448, 0.3842], ["H", "1a", 0.2857, 0.0302, 0.7365], ["H", "1a", 0.4107, 0.2991, 0.7208], ["H", "1a", 0.4032, 0.8054, 0.1771], ["H", "1a", 0.5456, 0.0263, 0.2215], ["H", "1a", 0.5418, 0.2207, 0.4302], ["H", "1a", 0.5607, 0.6892, 0.3478], ["H", "1a", 0.5905, 0.9607, 0.7878], ["H", "1a", 0.5244, 0.4913, 1.0043], ["H", "1a", 0.5621, 0.3319, 0.1106], ["H", "1a", 0.5766, 0.4701, 0.2061], ["H", "1a", 0.7364, 0.1041, 0.6696], ["H", "1a", 0.7018, 0.6166, 0.856], ["H", "1a", 0.7438, 0.8333, 0.9058], ["H", "1a", 0.8288, 0.5721, 0.6352], ["H", "1a", 0.8579, 0.3548, 0.5948], ["H", "1a", 0.8669, 0.861, 0.2961], ["H", "1a", 0.9178, 0.4073, 0.1855], ["H", "1a", 0.8837, 0.0537, 0.9503], ["H", "1a", 0.9441, 0.262, 1.0134], ["O", "1a", 0.4272, 0.7035, 0.7034], ["O", "1a", 0.9006, 0.6643, 0.1938], ["N", "1a", 0.4723, 0.6851, 0.5142], ["N", "1a", 0.9819, 0.6794, 0.0126]], "relaxed_in": "r²SCAN+rVV10", "starting_structure": "a measured one from the Crystallography Open Database"}, "ground_state": {"method": "r²SCAN+rVV10", "program": "dft", "energy_above_hull_meV_per_atom": 152, "magnetic_order": "none"}, "notes_on_the_results": {"notes": ["Holes, whose edge lies at the zone-boundary point k = (0.5, 0, −0.5): 1.37 mₑ along a, 54 at 8° from b and 170 normal to the ab plane, with a harmonic mean of 3.97. Their density-of-states mass, with all bands and valleys, is 6.18 mₑ. At the edge's own wavevector, the next band lies 0.08 eV lower. Among the states within 0.1 eV of the edge, that vertical distance falls to about 0.05 eV.", "The remaining notes are on the crystal's structure and ground state.", "Its volume ends 7% smaller and its cell's a ends 6% shorter than in the measured structure from which it began. The calculation leaves out thermal and zero-point expansion."], "on_the_method": {"known_error": "We have no test on crystals of molecules or on bands as narrow as its holes', whose masses depend strongly on the functional, and whose real carriers often hop as small polarons."}}, "run_times": {"this_property": ["r²SCAN+rVV10 single point with band energies, 5 runs (66 atoms, 20 k-points): from 33 s (bands at 55 k-points) to 2.2 min (bands at 320 k-points) on 16 vCPUs, summing to 5.7 min.", "BoltzTraP2, band interpolation and Boltzmann transport (66 atoms, 10 bands, 586 irreducible k-points): 7 s on 4 vCPUs (AMD EPYC).", "Together these used 92 vCPU-minutes."]}}